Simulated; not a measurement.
{"material": "amorphous SiO₂/largely crystalline HfO₂ with an oxide layer of 50% Gd and 50% Ho", "family": "dipole layers between amorphous silica and largely crystalline hafnia", "design": {"dopant": "Ho", "codopant": "Gd", "share": 50}, "added_cations_1e14_per_cm2": {"Gd": 3.63, "Ho": 3.63}, "method": "Learned potentials made this structure. NEP89 quenched the two films, and PET-MAD relaxed them, and then, with every mass set to 25 u, melted the middle of the stack at 5000 K, held it at 3200 K for 4.5 ps, cooled it to 1400 K in 9 ps and then to 100 K, and relaxed it. r²SCAN in VASP at 420 eV (PAW, Γ point, dipole correction) then relaxed it for up to 12 steps, towards 0.12 eV/Å. Atoms tagged 0 stayed where the potentials put them, and those tagged 2 moved as one body. A threshold shift is the vacuum step of a blank, which is the same stack with a layer of HfO₂, less this stack's. The learned potential is poor for open 4f shells, so it melted Y in place of Gd, and only the DFT relaxation tells the two apart. There Gd is trivalent, with its 4f electrons held in the core, so their levels are left out of the gap. The learned potential is poor for open 4f shells, so it melted Y in place of Ho, and only the DFT relaxation tells the two apart. There Ho is trivalent, with its 4f electrons held in the core, so their levels are left out of the gap. Our DFT code has no PAW file of Eu, Gd or Yb with 4f in the core, so VASP calculated these cells. The undoped ones are our DFT code's.", "check_against_measurements": "This method missed its check: for six elements, differences between mean shifts were 0.32 V off, where 0.25 was allowed and predicting no change gives 0.44. That supports a large change's direction, and not its size. The other quantities are unchecked. Measured with Gd alone, in other stacks: about −0.35 V from a cap of unknown dose, though +0.11 V without the gate's silicon overlayer (Caraveo-Frescas et al., Applied Physics Letters, 2012). No measured shift was compared for Ho.", "limits": "There is no silicon channel, gate metal or fixed charge, and the layer was put at the interface by hand. The potentials have no explicit long-range electrostatics. PET-MAD's energies favour large dipoles more than r²SCAN's do, so it probably exaggerates differences between layers. The slab's free faces can set its gap. The melt's height is fixed by an assumed volume for each oxide, which the added thickness mostly repeats.", "note": "This is one small glass. Its step scatters from glass to glass by 0.6 to 1.2 V, depending on the layer, so only the mean of many is a prediction. A state's shares are of its weight inside VASP's PAW spheres, and another division would give other shares.", "caution": "Some of these results are doubtful; see the notes after them.", "zero_of_the_shifts": "The blank only adds HfO₂ to HfO₂, which should shift nothing, yet its vacuum step lies 0.26 ± 0.05 V from that of the stack with no layer, for an unknown cause. So the zero of these shifts is unsure by about that much, and those from the blank were mostly more negative than the measured ones.", "threshold_shift_of_all_cells_V": {"mean": -0.358, "standard_error": 0.07, "cells": 127, "mean_from_the_stack_with_no_layer": -0.099}, "r2SCAN": {"vacuum_step_hafnia_less_silica_eV": 0.139, "slab_gap_eV": 3.393, "highest_filled_state_shares": {"Si": 0.0, "O": 0.88, "Hf": 0.11, "Gd": 0.01, "Ho": 0.0}, "lowest_empty_state_shares": {"Si": 0.32, "O": 0.57, "Hf": 0.02, "Gd": 0.06, "Ho": 0.02}, "threshold_shift_V": -1.612, "largest_force_left_eV_per_angstrom": 0.166, "dopants": {"Gd": {"effective_coordination_number": 4.96, "oxygen_bond_angstrom": 2.281, "share_of_its_oxygens_on_Si": 0.28, "share_of_its_oxygens_on_Hf": 0.67}, "Ho": {"effective_coordination_number": 5.4, "oxygen_bond_angstrom": 2.258, "share_of_its_oxygens_on_Si": 0.37, "share_of_its_oxygens_on_Hf": 0.63}}, "Si_O_Si_bridges": 42, "oxygens_on_one_Si": 11, "O_O_bonds": 0}, "structure_from_the_learned_potentials": {"cell_angstrom": [10.5, 10.5, 29.0], "elements": "Si Si O O O O O Si O O Si O O O Si O O O Si O O Si Si O O O O Si O O O O Si O Si O Si O Si O O O O O Si O Si Si Si O O Si Si O O O O O O Si O O O O O Si O Si Si O Si O O O O Hf O Hf Hf Hf O O O O O O Hf Hf Hf O O O Hf Hf Hf O O O O O Hf O O O O Hf Hf O O Hf O Hf O O O Hf Hf O O O Hf Hf O O Hf O Hf Hf O Hf O Hf O O O O O O O O O O O O Gd O O O Ho Ho O O O O O O Ho O Ho O Gd O Gd Gd", "tags": "00011101010000001100100100011011000111101101111110000000010110110001011022212212211211211212211211212222111122221212121212111122212211111111222211111111111111111111", "positions_angstrom": [[7.484, 8.54, 6.102], [7.099, 0.85, 6.09], [1.597, 6.34, 5.759], [3.95, 1.429, 15.797], [2.817, 8.139, 10.022], [8.312, 0.279, 17.089], [4.735, 9.194, 8.768], [7.578, 9.669, 16.156], [6.748, 2.186, 5.224], [1.137, 0.058, 10.823], [2.865, 2.581, 6.226], [6.34, 3.605, 7.334], [8.898, 7.745, 6.148], [1.711, 3.65, 5.79], [1.023, 4.974, 6.401], [5.766, 0.5, 6.99], [8.764, 4.698, 12.502], [9.406, 6.764, 10.777], [5.43, 6.338, 5.865], [4.28, 2.982, 5.586], [3.813, 0.315, 10.825], [6.027, 9.98, 8.24], [9.657, 0.68, 7.92], [5.634, 4.41, 12.125], [5.428, 6.012, 7.48], [2.886, 7.628, 7.716], [1.308, 4.886, 8.003], [2.998, 6.463, 10.099], [1.416, 6.137, 10.388], [9.919, 5.189, 6.209], [6.298, 0.38, 9.602], [9.549, 1.39, 18.926], [6.574, 5.019, 8.117], [10.076, 2.051, 8.715], [5.82, 3.424, 5.793], [1.629, 3.134, 9.957], [5.522, 0.388, 11.071], [0.017, 1.828, 14.938], [8.524, 6.215, 12.075], [6.456, 7.503, 5.435], [4.309, 6.385, 11.104], [9.907, 4.521, 9.724], [7.07, 8.876, 7.65], [8.862, 8.974, 15.411], [5.78, 5.611, 11.098], [6.304, 4.974, 9.691], [5.475, 3.015, 12.922], [2.455, 0.399, 11.625], [9.973, 0.37, 10.837], [3.097, 2.569, 7.826], [2.08, 8.963, 5.63], [1.762, 10.338, 6.46], [2.645, 7.499, 6.111], [8.332, 1.097, 7.11], [2.472, 10.2, 7.904], [7.482, 9.965, 5.29], [10.321, 6.966, 8.16], [9.179, 10.219, 12.027], [4.007, 6.961, 5.422], [10.419, 6.112, 9.689], [6.647, 10.24, 14.953], [2.395, 1.121, 5.706], [9.52, 10.312, 9.326], [3.428, 5.051, 9.256], [0.201, 0.15, 6.79], [9.241, 6.435, 7.038], [7.943, 5.784, 7.73], [10.479, 3.023, 9.915], [3.154, 8.936, 8.638], [6.618, 2.902, 14.08], [2.438, 3.871, 8.74], [5.884, 4.93, 5.137], [5.604, 4.165, 21.846], [5.607, 7.666, 21.84], [8.132, 0.672, 22.04], [0.798, 7.681, 19.29], [8.129, 7.67, 22.037], [4.348, 0.665, 23.423], [5.394, 4.135, 19.587], [9.598, 4.168, 23.435], [2.878, 7.662, 22.03], [7.886, 6.391, 16.915], [2.608, 7.593, 18.232], [0.357, 0.678, 21.842], [2.365, 0.745, 13.127], [1.814, 5.979, 20.232], [4.349, 4.163, 23.429], [0.563, 4.398, 19.698], [2.772, 2.361, 18.571], [5.638, 2.417, 23.803], [8.494, 2.817, 16.291], [0.354, 4.165, 21.852], [9.598, 7.668, 23.424], [8.202, 5.47, 18.619], [2.075, 1.404, 15.084], [3.198, 2.411, 23.858], [2.036, 8.99, 20.26], [6.933, 2.351, 20.112], [0.39, 9.42, 23.786], [4.154, 8.123, 16.058], [1.766, 9.416, 22.319], [0.356, 7.664, 21.842], [2.882, 0.668, 22.033], [3.199, 9.413, 23.844], [7.309, 9.954, 20.178], [9.181, 0.103, 20.25], [0.134, 3.32, 16.533], [1.582, 6.674, 14.939], [8.448, 5.923, 23.857], [9.601, 0.669, 23.427], [5.609, 0.675, 21.844], [1.762, 2.415, 22.332], [1.959, 3.438, 15.407], [5.637, 9.416, 23.791], [8.754, 7.219, 13.348], [7.014, 5.918, 22.329], [2.188, 7.992, 16.247], [8.129, 4.169, 22.049], [1.796, 9.895, 15.778], [3.199, 5.918, 23.855], [5.379, 0.723, 19.701], [7.016, 9.42, 22.327], [1.558, 2.655, 20.186], [6.711, 4.049, 17.991], [7.889, 2.179, 18.051], [4.739, 6.116, 19.111], [4.347, 7.663, 23.419], [1.762, 5.913, 22.331], [8.451, 9.419, 23.855], [3.807, 7.742, 19.928], [0.388, 5.92, 23.803], [7.014, 2.419, 22.334], [4.903, 9.188, 19.397], [4.166, 3.635, 17.937], [9.892, 6.183, 19.437], [0.312, 7.919, 17.176], [9.4, 3.841, 18.503], [3.644, 0.588, 18.474], [4.302, 2.444, 20.117], [9.952, 4.687, 15.254], [8.45, 2.418, 23.863], [5.638, 5.917, 23.795], [0.39, 2.415, 23.806], [2.878, 4.164, 22.046], [3.011, 4.977, 14.46], [5.67, 1.828, 11.809], [4.752, 5.224, 15.641], [6.568, 8.778, 17.048], [9.629, 6.834, 15.434], [10.414, 10.267, 17.12], [6.95, 6.595, 11.646], [6.008, 9.683, 11.961], [9.964, 2.042, 11.139], [7.013, 5.59, 20.176], [10.054, 9.257, 19.198], [6.06, 1.294, 17.796], [5.34, 3.124, 16.092], [4.05, 3.16, 13.666], [7.695, 9.226, 13.197], [1.293, 1.575, 17.196], [5.571, 6.74, 17.008], [1.43, 4.114, 17.962], [8.835, 3.152, 14.027], [4.742, 10.152, 16.753]]}, "structure_after_r2SCAN": {"cell_angstrom": [10.5, 10.5, 29.0], "elements": "Si Si O O O O O Si O O Si O O O Si O O O Si O O Si Si O O O O Si O O O O Si O Si O Si O Si O O O O O Si O Si Si Si O O Si Si O O O O O O Si O O O O O Si O Si Si O Si O O O O Hf O Hf Hf Hf O O O O O O Hf Hf Hf O O O Hf Hf Hf O O O O O Hf O O O O Hf Hf O O Hf O Hf O O O Hf Hf O O O Hf Hf O O Hf O Hf Hf O Hf O Hf O O O O O O O O O O O O Gd O O O Ho Ho O O O O O O Ho O Ho O Gd O Gd Gd", "tags": "00011101010000001100100100011011000111101101111110000000010110110001011022212212211211211212211211212222111122221212121212111122212211111111222211111111111111111111", "positions_angstrom": [[7.484, 8.54, 6.102], [7.099, 0.85, 6.09], [1.597, 6.34, 5.759], [4.195, 1.358, 15.539], [2.762, 8.184, 10.022], [8.622, 0.017, 17.04], [4.735, 9.194, 8.768], [7.838, 9.524, 16.022], [6.748, 2.186, 5.224], [1.217, 0.148, 10.702], [2.865, 2.581, 6.226], [6.34, 3.605, 7.334], [8.898, 7.745, 6.148], [1.711, 3.65, 5.79], [1.023, 4.974, 6.401], [5.766, 0.5, 6.99], [8.697, 4.614, 12.293], [9.332, 6.758, 10.69], [5.43, 6.338, 5.865], [4.28, 2.982, 5.586], [3.927, 0.328, 10.695], [6.027, 9.98, 8.24], [9.657, 0.68, 7.92], [5.349, 4.455, 12.147], [5.428, 6.012, 7.48], [2.886, 7.628, 7.716], [1.308, 4.886, 8.003], [2.96, 6.493, 10.085], [1.384, 6.167, 10.371], [9.919, 5.189, 6.209], [6.434, 0.318, 9.549], [9.794, 1.297, 18.796], [6.574, 5.019, 8.117], [10.076, 2.051, 8.715], [5.82, 3.424, 5.793], [1.623, 3.152, 9.956], [5.624, 0.406, 10.979], [0.28, 1.692, 14.553], [8.474, 6.15, 11.976], [6.456, 7.503, 5.435], [4.29, 6.462, 11.039], [9.911, 4.52, 9.671], [7.07, 8.876, 7.65], [9.122, 8.871, 15.216], [5.708, 5.599, 11.081], [6.264, 4.937, 9.688], [5.432, 2.888, 12.681], [2.579, 0.233, 11.506], [10.054, 0.376, 10.803], [3.097, 2.569, 7.826], [2.08, 8.963, 5.63], [1.762, 10.338, 6.46], [2.645, 7.499, 6.111], [8.332, 1.097, 7.11], [2.472, 10.2, 7.904], [7.482, 9.965, 5.29], [10.321, 6.966, 8.16], [9.293, 10.201, 11.998], [4.007, 6.961, 5.422], [10.396, 6.113, 9.666], [6.951, 10.226, 14.833], [2.395, 1.121, 5.706], [9.552, 10.303, 9.31], [3.406, 5.072, 9.257], [0.201, 0.15, 6.79], [9.241, 6.435, 7.038], [7.943, 5.784, 7.73], [10.476, 3.03, 9.911], [3.154, 8.936, 8.638], [6.613, 2.748, 13.78], [2.436, 3.871, 8.745], [5.884, 4.93, 5.137], [5.857, 3.916, 21.421], [5.859, 7.416, 21.414], [8.384, 0.422, 21.615], [1.102, 7.435, 18.838], [8.381, 7.42, 21.612], [4.6, 0.416, 22.998], [5.649, 3.906, 19.243], [9.85, 3.918, 23.01], [3.13, 7.413, 21.605], [8.143, 6.213, 16.55], [2.932, 7.344, 17.799], [0.61, 0.429, 21.417], [2.528, 0.196, 13.04], [2.05, 5.73, 19.815], [4.602, 3.914, 23.004], [0.8, 4.155, 19.298], [3.037, 2.164, 18.178], [5.89, 2.168, 23.378], [8.663, 2.494, 15.947], [0.606, 3.916, 21.427], [9.85, 7.419, 22.999], [8.457, 5.27, 18.232], [2.363, 1.324, 14.775], [3.451, 2.162, 23.433], [2.319, 8.718, 19.842], [7.145, 2.156, 19.732], [0.642, 9.17, 23.361], [4.435, 7.818, 15.543], [2.018, 9.166, 21.894], [0.608, 7.415, 21.416], [3.134, 0.419, 21.608], [3.451, 9.164, 23.419], [7.577, 9.691, 19.781], [9.458, -0.197, 19.861], [0.354, 3.13, 16.155], [1.806, 6.464, 14.538], [8.7, 5.674, 23.432], [9.854, 0.42, 23.002], [5.861, 0.426, 21.419], [2.014, 2.166, 21.907], [2.142, 3.341, 15.068], [5.89, 9.167, 23.366], [8.771, 7.139, 13.231], [7.266, 5.668, 21.903], [2.482, 7.766, 15.833], [8.382, 3.919, 21.624], [2.224, 9.716, 15.54], [3.452, 5.669, 23.43], [5.596, 0.49, 19.308], [7.269, 9.17, 21.902], [1.822, 2.43, 19.776], [6.986, 3.839, 17.646], [8.168, 1.958, 17.796], [4.984, 5.871, 18.794], [4.599, 7.413, 22.993], [2.014, 5.663, 21.906], [8.703, 9.169, 23.43], [4.078, 7.503, 19.572], [0.641, 5.671, 23.378], [7.266, 2.17, 21.909], [5.138, 8.962, 19.026], [4.434, 3.46, 17.605], [10.17, 5.972, 18.958], [0.613, 7.688, 16.749], [9.646, 3.642, 18.075], [3.872, 0.371, 18.106], [4.539, 2.21, 19.724], [10.063, 4.497, 14.93], [8.702, 2.168, 23.437], [5.89, 5.667, 23.37], [0.642, 2.166, 23.381], [3.131, 3.915, 21.621], [3.304, 4.799, 14.046], [5.823, 1.949, 11.413], [5.057, 4.9, 15.262], [6.776, 8.556, 16.733], [9.85, 6.65, 15.147], [10.737, 10.014, 16.723], [6.894, 6.554, 11.616], [6.09, 9.783, 11.977], [9.972, 2.051, 11.139], [7.291, 5.371, 19.788], [10.444, 9.078, 18.745], [6.318, 1.082, 17.452], [5.718, 2.886, 15.907], [3.921, 2.705, 13.21], [7.814, 9.176, 13.103], [1.509, 1.386, 16.799], [5.776, 6.474, 16.665], [1.677, 3.876, 17.586], [8.933, 2.914, 13.729], [4.898, 9.932, 16.348]]}, "notes_on_the_results": {"known_limit": "Where our DFT code holds a lanthanide's 4f shell in the core, it uses pslibrary's PAW files with an added f projector. That projector was set by agreement with VASP, so a repeat in VASP isn't wholly independent. "}, "run_times": ["melt and quench of 2 cells with the learned potential PET-MAD, 64 runs (164 atoms): 2,110 to 5,670 s each on 4 vCPUs (AMD EPYC, Intel Xeon).", "r²SCAN relaxation in VASP, 128 runs (164 atoms): 1,532 to 10,243 s each on 16 vCPUs (AMD EPYC, Intel Xeon).", "HSE06 single point in VASP, 4 runs (164 atoms): 1,679 to 2,540 s each on 16 vCPUs (AMD EPYC, Intel Xeon)."]}